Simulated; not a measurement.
{"formula": "ZrGaAl", "space_group": "Pnma", "property": "optical response and colour of a metal", "method": {"name": "r²SCAN", "program": "dft", "known_error": "In our tests on 21 metals, its reflectance near 633 nm missed the measured one by 4 percentage points in the median, but by 19 to 28 in copper, TiN and AuAl₂, and in an earlier test by 38 in VN."}, "notes": ["The spectrum is that of independent particles, without local fields or spin–orbit coupling. The free electrons' damping isn't calculated, but taken as 0.1 eV. The transitions between bands are smeared by 0.1 eV, and their lifetimes, which would smooth peaks and dips, are left out.", "A reflectance is a flat surface's at normal incidence, and the colour is that of its mirror reflection in daylight. They and ε are means over polarisations. The film is free-standing and has that mean ε, and the sunlight is AM1.5G. The sphere is far smaller than the wavelength, and a value for a range is a mean over photon energy.", "The lowest plasmon is taken as the first energy at which ε₁ rises through zero with an ε₂ under 2, or under 5 if that zero is sharp. The strongest peak of energy loss can lie far higher. Over 8 eV ε₁ often grazes zero, so the plasmon can be many eV wide, and another zero could have counted. Its energy hasn't been tested against measurement."], "values": {"unscreened_plasma_energy_of_free_electrons_eV": 2.44, "least_unscreened_plasma_energy_over_polarisations_eV": 2.36, "polarisation_of_plasmon_and_onset": "none, as they are those of the mean ε", "lowest_plasmon_eV": 15.89, "interband_onset_eV": null, "reflectance_percent": {"450 nm": 52, "550 nm": 52, "633 nm": 54, "650 nm": 54}, "permittivity_at_633_nm": {"ε1": 4.5, "ε2": 24}, "interband_ε2": {"0.5 eV": 66, "0.75 eV": 38, "1 eV": 35, "1.25 eV": 33, "1.5 eV": 25, "2 eV": 23, "3 eV": 18, "5 eV": 13}, "colour_CIELAB": {"L*": 77, "a*": 1, "b*": 0, "C*": 1}, "sunlight_absorbed_by_an_opaque_piece_percent": 45, "daylight_through_a_10_nm_film_percent": 20, "width_of_hyperbolic_range_eV": 0.0, "absorption_of_a_small_sphere_in_water_um2_per_um3": {"400 to 700 nm": 11, "700 to 1350 nm": 4.3}, "mean_interband_ε2_from_800_to_2500_nm": 37}, "structure": {"cell": {"a": 6.653, "b": 4.015, "c": 7.911}, "sites": [["Zr", "4c", 0.0114, 0.25, 0.1774], ["Ga", "4c", 0.2811, 0.25, 0.8875], ["Al", "4c", 0.1755, 0.25, 0.5768]], "relaxed_in": "r²SCAN", "starting_structure": "a guess, made by putting other elements into another crystal's structure, and relaxing or resizing it with learned potentials"}, "ground_state": {"method": "r²SCAN", "program": "dft", "energy_above_hull_meV_per_atom": 0, "magnetic_order": "none"}, "notes_on_the_results": {"notes": ["The free electrons' plasma energy is 2.44 eV (2.6 along a, 2.4 along b and 2.4 along c). The mean ε₁ first rises through zero at 0.27 eV, but with an ε₂ of 106 that is too damped to count as a plasmon. The lowest zero that is sharp, or has little loss, is the plasmon at 15.89 eV.", "The mean ε₂ of the transitions between bands is already over 1 at 0.3 eV, the lowest energy that is looked at, so no onset is given. A clear window, in which it stays under 1 just above the plasmon, is looked for only where the plasmon lies under 5 eV.", "At 633 nm, depending on the polarisation, it reflects 52% along a, 50% along b and 59% along c, a contrast of 9 points.", "The absorption of a small sphere of it in water has no strong, clear peak between 0.5 and 5 eV, but rises to 41 μm² per μm³ by 5 eV. The sphere's plasmon needs ε₁ near −3.5 and a small ε₂.", "From 2.06 eV to 3.74 eV, ε₁ is negative for one polarisation and positive for another, and that is the widest of several such stretches. But to count as hyperbolic it has to be larger in size than ε₂ in both, and no such range is 0.05 eV wide. Within that stretch it comes nearest at 3.00 eV, where ε is 0.98 + 20i along a, 4.1 + 18i along b and −2.4 + 16i along c."]}, "run_times": {"this_property": ["r²SCAN single point with independent-particle optics (12 atoms, 280 k-points, 140-point k-mesh for the optics, 140 bands, k·p interpolation between the k-points): 1.9 min on 4 vCPUs (AMD EPYC)."]}}